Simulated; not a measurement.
{"formula": "TiAgZn", "space_group": "P4/nmm", "property": "magnetic ground state among collinear orders", "method": {"name": "r²SCAN", "program": "dft", "known_error": "On metals with no moment on V to Ni or in an f shell in our tests, it told rightly whether a magnet has a net moment or is an antiferromagnet in 4 of 7, gave moments to 7 of 18 that have no magnetic order, and made weak magnets' moments several times too large. Its competing phases and elements may have used any of our builds. Put on one zero, their energies agreed within 0.13 meV per atom in nine of ten, but about one magnetic run in fifty ended in another state."}, "notes": ["The moments are spins alone, and a site's is that within a sphere whose radius is about 0.4 of its atom's shortest bond."], "caution": "Some of these results are doubtful; see the notes after them.", "values": {"magnetic_order": "antiferromagnetic", "kind_of_order_is_decided_in_this_method": true, "net_moment_μB_per_formula_unit": 0.0, "site_moments_μB": {"Ti": [0.62, -0.62]}, "list_of_orders": [{"order": "the ground state's order (spins opposed in none of the Ti–Ti pairs at 2.82 Å, all at 2.86 Å and all at 10.23 Å)", "energy_meV_per_magnetic_atom": -8.3}, {"order": "spins opposed in none of the Ti–Ti pairs at 2.82 Å, all at 2.86 Å and none at 10.23 Å (0.4 μB on Ti)", "energy_meV_per_magnetic_atom": -7.5}, {"order": "no moments", "energy_meV_per_magnetic_atom": 0}]}, "structure": {"origin_choice": 2, "cell": {"a": 2.816, "c": 12.212}, "sites": [["Ti", "2c", 0.25, 0.25, 0.0885], ["Ag", "2c", 0.25, 0.25, 0.4115], ["Zn", "2c", 0.25, 0.25, 0.7464]], "relaxed_in": "r²SCAN", "starting_structure": "a calculated one from the Alexandria database"}, "ground_state": {"method": "r²SCAN", "program": "dft", "energy_above_hull_meV_per_atom": 68}, "notes_on_the_results": {"notes": ["By their coarse meshes of k-points, the list's energies can be several meV off.", "Spins are parallel out to 2.82 Å, and opposed in all of the Ti–Ti pairs at 2.94 Å and in none at 3.98 Å. The spins form alternating (001) layers, 2.2 to 10.1 Å apart. Only some starts reach its moments, and DFT often gives such a metal moments that the real one lacks, so this one's may not be real.", "No state is clearly lower than this one, of those found from nine collinear starts. The list's distances and energies, per Ti, are from rougher runs with fewer k-points, on the structure relaxed from parallel spins. With the two compared states relaxed and with the full k-points, this state lies 18.3 meV per Ti below the state without moments."]}}